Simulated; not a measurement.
{"formula": "Hf3SnC2", "space_group": "P6_3/mmc", "property": "electric field gradients and quadrupole couplings", "method": {"name": "r²SCAN", "program": "dft", "known_error": "In our tests on 74 crystals, 83 quadrupole couplings of various elements lay typically 10% from the measured ones, and within 25% four times in five, though small ones can be far off."}, "notes": ["The gradients are for atoms at rest. Vzz is the tensor's principal value of largest size. A coupling is the size of eQVzz/h, for the isotope's tabulated quadrupole moment Q (Stone, IAEA, INDC(NDS)-0833, 2021). A site's number counts its element's sites in the structure's order.", "Spin–orbit coupling is left out, which can move the gradients at and beside Hf and Sn. In our tests it moved some heavy elements' by next to nothing, and Bi's in Bi₂Se₃ by over half."], "caution": "Some of these results are doubtful; see the notes after them.", "values": {"sites": {"Hf1": {"Vzz_1e21_V_per_m2": -0.5, "asymmetry": 0.0, "Vzz_axis": "along c", "isotope": "177Hf", "quadrupole_coupling_size_MHz": 41.0, "highest_NQR_line_MHz": 8.79}, "Hf2": {"Vzz_1e21_V_per_m2": 12.2, "asymmetry": 0.0, "Vzz_axis": "along c", "isotope": "177Hf", "quadrupole_coupling_size_MHz": 995, "highest_NQR_line_MHz": 213}, "Sn": {"Vzz_1e21_V_per_m2": -28.6, "asymmetry": 0.0}, "C": {"Vzz_1e21_V_per_m2": 0.42, "asymmetry": 0.0}}}, "structure": {"cell": {"a": 3.325, "c": 19.699}, "sites": [["Hf", "2a", 0, 0, 0], ["Hf", "4f", "1/3", "2/3", 0.1282], ["Sn", "2b", 0, 0, 0.25], ["C", "4f", "1/3", "2/3", 0.5697]], "relaxed_in": "r²SCAN", "starting_structure": "a calculated one from the Open Quantum Materials Database"}, "ground_state": {"method": "r²SCAN", "program": "dft", "energy_above_hull_meV_per_atom": 0, "magnetic_order": "none"}, "notes_on_the_results": {"notes": ["At Hf1, a coarser mesh of k-points changes the gradient by 13%.", "At Sn and C, a coarser mesh of k-points may change the gradient by up to a quarter, or by 0.04 × 10²¹ V/m² where it is small."]}, "run_times": {"this_property": ["r²SCAN single point with electric field gradients (12 atoms, 1,444 k-points): 15 s on 16 vCPUs (AMD EPYC).", "r²SCAN single point with electric field gradients (12 atoms, 675 k-points): 28 s on 4 vCPUs (AMD EPYC).", "Together these used 5.9 vCPU-minutes."]}}